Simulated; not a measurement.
{"formula": "Dy5Mg24", "space_group": "I-43m", "property": "orbital make-up of the electronic states", "method": {"name": "r²SCAN, with Löwdin's projections of the states", "program": "our DFT code", "known_error": "In our tests on 61 crystals, our DFT code and VASP agreed within 0.05 eV on a centre and 1 point on a share nine times in ten, but another choice of orbitals often changes a share by 10 to 60% of itself, and typically moves a centre by 0.1 eV, or by 0.3 for an early metal's d and 0.7 for a metal's p."}, "notes": ["Our DFT code projects the states on free atoms' orbitals, made orthogonal by Löwdin's method, and our own script averages over energy, so counts and shares are approximate.", "A shell's centre is the mean energy of the middle 80% of its filled states, over all its element's atoms, and its marks are the means around their 10% and 90% points. Its count includes its share of the bonds, so a formally empty shell has one too.", "Energies are from the Fermi level, and states are counted down to −17 eV. A shell may have gaps between its marks, so its centre is a mean and needn't be a level. Weight in a distant band can pull a mark far out, and the centre too.", "Densities of states are of both spins, and are converged to about 5%, except beside narrow peaks and in dips. Those at the Fermi level are averaged over about 0.1 eV, so beside a steep edge they take in its tail.", "The d shell of Dy is wide enough to take in part of the neighbours' states, so its weight in the filled states and at the Fermi level can be too high.", "The remaining notes are on the crystal's structure and ground state.", "Dy is calculated as trivalent, with its 4f electrons held in the core, so their moment and levels are left out. Its PAW file is pslibrary's, regenerated with an added f projector that was set by agreement with VASP."], "caution": "Some of these results are doubtful; see the notes after them.", "structure": {"cell": {"a": 11.227}, "sites": [["Dy", "2a", 0, 0, 0], ["Dy", "8c", 0.187, 0.187, 0.187], ["Mg", "24g", 0.0901, 0.0901, 0.7188], ["Mg", "24g", 0.1435, 0.1435, 0.4677]], "relaxed_in": "r²SCAN", "starting_structure": "a calculated one from the Materials Project"}, "values": {"filled_shells": {"Dy 5d": {"electrons_per_atom": 2.8, "centre_eV": -1.26, "lower_mark_eV": -3.3, "upper_mark_eV": -0.2}}, "states_at_the_fermi_level_per_eV_per_atom": 0.61, "mean_states_per_eV_per_atom_in_ranges_from_the_fermi_level": {"−1.5 to 0 eV": 0.55, "−0.3 to 0 eV": 0.6, "0 to 0.3 eV": 0.64, "0 to 1.5 eV": 0.61}, "shares_at_the_fermi_level_percent": {"Dy 5d": 47, "the rest": 53}, "states_at_the_fermi_level_per_eV_per_atom_of_its_element": {"Dy 5d": 1.68}}, "ground_state": {"method": "r²SCAN", "program": "our DFT code", "energy_above_hull_meV_per_atom": 8, "magnetic_order_without_4f_moments": "none"}, "notes_on_the_results": {"notes": ["Within 1.5 eV of the Fermi level the density of states, per eV and atom and averaged over about 0.1 eV, is highest (0.90) at +1.30 eV. Within 1.5 eV of the Fermi level it is lowest (0.30) at +0.75 eV.", "The rest of the states lies in shells that aren't named, such as most elements' outer s, or in no orbital, as between the atoms. At the Fermi level it is so large that the named shells are a poor description. Most metals' empty p shells aren't projected on, so their neighbours' counts and shares take in part of that weight."]}, "run_times": {"this_property": ["Our DFT code, r²SCAN single point with density of states (29 atoms, 5×5×5 k-mesh, 9×9×9 k-mesh for the density of states): 96 s on 16 vCPUs (AMD EPYC)."]}}